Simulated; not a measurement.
{"formula": "Sr4N2ClF", "space_group": "R-3m", "property": "spin–orbit splittings at the band edges", "method": {"name": "r²SCAN with spin–orbit coupling", "program": "dft", "known_error": "In our tests on 11 semiconductors with no atom heavier than tellurium, r²SCAN's split-off energies were typically 5% under the measured ones (in Carrier and Wei, arXiv:cond-mat/0403409), while its gaps are usually too narrow, and its spin splittings have had only one test against measurement (Sakano et al., arXiv:1205.3005)."}, "notes": ["The bands, and so the gap, were made self-consistent with spin–orbit coupling, with no atom moved.", "The crystal has an inversion, which with time reversal keeps every level twofold, so no band's spins are split.", "Coordinates of k are in the reciprocal axes of the conventional cell.", "The remaining notes are on the crystal's structure and ground state.", "The gap in r²SCAN is typically 20 to 30% too narrow, by our tests."], "values": {"r²SCAN_gap_without_the_coupling_eV": 2.11, "r²SCAN_gap_with_the_coupling_eV": 2.1, "valence_top_at": "zone-boundary point k = (0, 0.5, 1)", "conduction_bottom_at": "Γ", "valence_spin_splitting_meV": 0, "valence_spin_splitting_coefficient_α_eV_Å": 0, "conduction_spin_splitting_meV": 0, "conduction_spin_splitting_coefficient_α_eV_Å": 0}, "structure": {"cell": {"a": 3.831, "c": 39.414}, "sites": [["Sr", "6c", 0, 0, 0.1244], ["Sr", "6c", 0, 0, 0.3891], ["N", "6c", 0, 0, 0.2433], ["Cl", "3a", 0, 0, 0], ["F", "3b", 0, 0, 0.5]], "relaxed_in": "r²SCAN", "starting_structure": "a calculated one, made by putting other elements into a structure from the Materials Project or the Crystallography Open Database and relaxing it with the learned potential PET-OMat"}, "ground_state": {"method": "r²SCAN", "program": "dft", "energy_above_hull_meV_per_atom": 4, "magnetic_order": "none"}, "notes_on_the_results": {"notes": ["Without the coupling, neither edge is a threefold level that lies clear of the other bands, so no split-off energy is given."]}, "run_times": {"this_property": ["r²SCAN+SOC single point with band energies (8 atoms, 64 k-points, with a search for the band edges over many further k-points): 7 s on 16 vCPUs (Intel Xeon)."]}}